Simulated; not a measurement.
{"formula": "Sr2Zn2Sb2O", "space_group": "P6_3/mmc", "property": "relaxed structure and formation energy", "method": {"name": "r²SCAN", "program": "dft", "known_error": "On compounds other than oxides and halides in our tests, it missed measured formation enthalpies by 0.06 eV per atom and volumes by 1.6% on average. Its competing phases and elements may have used any of our builds. Put on one zero, their energies agreed within 0.13 meV per atom in nine of ten, but about one magnetic run in fifty ended in another state."}, "notes": ["A learned potential took the relaxation's first steps, and DFT finished it. No distortion of lower symmetry was looked for, except any that an order of spins or orbitals brings, so the crystal may be unstable against one.", "The values with spin–orbit coupling rest on a further run, with no atom moved. All the others leave it out.", "The hull is built from a list of measured and predicted phases of these elements, in the same method. Most of those were relaxed by a learned potential and then loosely by DFT, which in a few left the potential's cell as it was.", "A label such as Sr1 counts that element's sites, in the structure's order.", "The formation energy is relative to fcc Sr (ferromagnetic in r²SCAN, unlike the real metal; the moments lower that metal by about 8 meV per Sr atom), hcp Zn, rhombohedral Sb and O₂ molecules.", "Our list of phases has no other structure of this formula, so none was compared.", "The gap of an oxide of Zn, Cd, In or tetravalent Sn in r²SCAN is often half the real one.", "With spin–orbit coupling a gap in r²SCAN is usually too narrow, so it needn't be nearer the real one than the gap without."], "structure": {"cell": {"a": 4.458, "c": 19.675}, "sites": [["Sr", "2a", 0, 0, 0], ["Sr", "2b", 0, 0, 0.25], ["Zn", "4f", "1/3", "2/3", 0.1478], ["Sb", "4f", "1/3", "2/3", 0.6098], ["O", "2c", "1/3", "2/3", 0.25]], "relaxed_in": "r²SCAN", "before_relaxation": {"source": "a guess, made by putting other elements into another crystal's structure, and relaxing or resizing it with learned potentials", "space_group": "P6_3/mmc", "cell": {"a": 4.439, "c": 19.628}, "sites": [["Sr", "2a", 0, 0, 0], ["Sr", "2b", 0, 0, 0.25], ["Zn", "4f", "1/3", "2/3", 0.1469], ["Sb", "4f", "1/3", "2/3", 0.6103], ["O", "2c", "1/3", "2/3", 0.25]]}}, "values": {"formation_energy_eV_per_atom": -1.312, "energy_above_hull_meV_per_atom": 0, "cohesive_energy_eV_per_atom": 3.38, "band_gap_eV": 0.92, "gap_is_direct": false, "least_direct_gap_eV": 1.37, "density_g_per_cm3": 5.55, "volume_Å3_per_atom": 24.19, "magnetic_order": "none", "formation_energy_with_spin_orbit_eV_per_atom": -1.311, "band_gap_with_spin_orbit_eV": 0.72, "least_direct_gap_with_spin_orbit_eV": 1.17, "dimensions_of_bonding": 3, "is_polar": false, "nearest_neighbours_Å": {"Zn–O": 2.01, "Sr–O": 2.57, "Zn–Sb": 2.68, "Sr–Sb": 3.36}, "neighbours": {"Sr1": "6 Sb at 3.36 Å and 6 Zn at 3.88 Å", "Sr2": "3 O at 2.57 Å [SrO₃ trigonal plane]", "Zn": "1 O at 2.01 Å, 3 Sb at 2.68 Å and 6 Sr (3 at 3.27 and 3 at 3.88 Å)", "Sb": "3 Zn at 2.68 Å and 3 Sr at 3.36 Å [3 more Sr at 3.77 Å]", "O": "2 Zn at 2.01 Å (180° apart) and 3 Sr at 2.57 Å [OZn₂Sr₃ trigonal bipyramid]"}, "lowest_mixture_of_other_formulas": [{"formula": "SrZn2Sb2", "space_group": "P-3m1", "share_of_atoms": 0.714, "formation_energy_eV_per_atom": -0.607, "structure_is_from": "the Materials Project"}, {"formula": "SrO", "space_group": "Fm-3m", "share_of_atoms": 0.286, "formation_energy_eV_per_atom": -2.976, "structure_is_from": "the Materials Project"}], "energy_above_that_mixture_meV_per_atom": -28}, "notes_on_the_results": {"notes": ["Through its 3 O, Sr2 shares corners with 6 Sr (Sr–O–Sr 120°). That count leaves out Zn and Sb.", "The relaxed crystal is itself among the listed phases, one built by analogy with a form of Ba₂Zn₂Sb₂O.", "No moments survive from a start with parallel spins.", "The band gap is indirect, from Γ to M. The least direct gap lies at Γ."]}, "run_times": {"relaxation_and_ground_state": ["The learned potential PET-MAD, first guess at the structure, which DFT may not use (14 atoms): 12 s on 4 vCPUs (AMD EPYC).", "r²SCAN single point, 4 runs (14 atoms): from 11 s (72 k-points) to 27 s (162 k-points) on 4 vCPUs (AMD EPYC), summing to 72 s.", "r²SCAN relaxation (14 atoms, 98 k-points, 5 steps): 9 s on 16 vCPUs (AMD EPYC).", "r²SCAN single point with band energies (14 atoms, 98 k-points, bands at 53 k-points): 12 s on 16 vCPUs (AMD EPYC).", "r²SCAN single point with band energies (14 atoms, 98 k-points, bands at 8 k-points): 14 s on 4 vCPUs (AMD EPYC).", "r²SCAN+SOC single point with band energies, 2 runs (14 atoms, 72 k-points): 15 s (with a search for the band edges over many further k-points) and 18 s (bands at 9 k-points) on 16 vCPUs (AMD EPYC).", "Together these used 21 vCPU-minutes."]}}